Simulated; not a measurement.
{"formula": "Co(SO4)F", "space_group": "P-1", "property": "relaxed structure and formation energy", "method": {"name": "r²SCAN+U (U = 2.3 eV on Co)", "program": "dft", "known_error": "On oxides and halides with a U in our tests, it missed measured formation enthalpies by 0.03 eV per atom and volumes by 1% on average. Its competing phases and elements may have used any of our builds. Put on one zero, their energies agreed within 0.13 meV per atom in nine of ten, but about one magnetic run in fifty ended in another state."}, "notes": ["The hull is built from a list of measured and predicted phases of these elements, in the same method. Most of those were relaxed by a learned potential and then loosely by DFT, which in a few left the potential's cell as it was.", "The energies of the metals with a U, and of O₂, F₂ and Cl₂, each have a shift that is fitted to measured formation enthalpies.", "In our tests on fluorides of Cr and Co, the method favoured the metal's higher valence by about 0.2 eV per metal atom, which bears on the energy above the hull.", "A label such as Co1 counts that element's sites, in the structure's order.", "Its gap is called direct or indirect in the zone of the magnetic cell, which is twice as large as the crystal's primitive cell and folds its bands.", "In our tests on oxides, the gap in r²SCAN with a U missed measured ones by 0.5 eV on average, and was about as often too wide as too narrow.", "r²SCAN+U can choose the wrong magnetic order, or give one to a crystal that really has none."], "caution": "Some of these results are doubtful; see the notes after them.", "values": {"formation_energy_eV_per_atom": -1.543, "energy_above_hull_meV_per_atom": 32, "band_gap_eV": 1.3, "gap_is_direct": true, "least_direct_gap_eV": 1.3, "density_g_per_cm3": 3.44, "volume_Å3_per_atom": 12.0, "magnetic_order": "antiferromagnetic", "kind_of_order_is_decided_in_this_method": false, "net_moment_μB_per_formula_unit": 0.0, "dimensions_of_bonding": 3, "is_polar": false, "nearest_neighbours_Å": {"S–O": 1.47, "Co–F": 1.89}, "neighbours": {"Co1 and Co2": "2 F at 1.89 to 1.93 Å and 4 O at 1.95 to 2.01 Å [CoF₂O₄ octahedron, angles 87 to 93°]", "S": "4 O (2 at 1.47, 1 at 1.48 and 1 at 1.49 Å)", "O1, O2, O3 and O4": "1 S at 1.47 to 1.49 Å and 1 Co at 1.95 to 2.01 Å (S–O–Co 132 to 142°)", "F": "2 Co at 1.89 and 1.93 Å (140° apart)"}, "shortest_distances_of_other_pairs_Å": {"Co–Co": 3.59}, "lowest_mixture_of_other_formulas": [{"formula": "CoSO4", "space_group": "Cmcm", "share_of_atoms": 0.429, "formation_energy_eV_per_atom": -1.553, "structure_is_from": "the Materials Project"}, {"formula": "CoS2O6F2", "space_group": "P-3", "share_of_atoms": 0.393, "formation_energy_eV_per_atom": -1.671, "structure_is_by_analogy": true}, {"formula": "CoF2", "space_group": "P4_2/mnm", "share_of_atoms": 0.107, "formation_energy_eV_per_atom": -2.363, "structure_is_from": "the Materials Project"}, {"formula": "O2", "share_of_atoms": 0.071}], "energy_above_that_mixture_meV_per_atom": 32}, "structure": {"cell": {"a": 5.144, "b": 5.161, "c": 7.474, "alpha": 66.29, "beta": 67.67, "gamma": 81.61}, "sites": [["Co", "1a", 0, 0, 0], ["Co", "1g", 0, 0.5, 0.5], ["S", "2i", 0.3328, 0.0806, 0.2503], ["O", "2i", 0.2647, 0.2184, 0.4002], ["O", "2i", 0.1299, 0.1756, 0.1382], ["O", "2i", 0.3814, 0.8361, 0.9018], ["O", "2i", 0.3176, 0.7691, 0.3615], ["F", "2i", 0.0823, 0.3375, 0.749]], "relaxed_in": "r²SCAN+U (U = 2.3 eV on Co)", "before_relaxation": {"source": "a calculated one from the Open Quantum Materials Database", "space_group": "P-1", "cell": {"a": 4.994, "b": 5.002, "c": 7.183, "alpha": 69.76, "beta": 69.88, "gamma": 89.68}, "sites": [["Co", "1a", 0, 0, 0], ["Co", "1g", 0, 0.5, 0.5], ["S", "2i", 0.3899, 0.0952, 0.2557], ["O", "2i", 0.2584, 0.2327, 0.4093], ["O", "2i", 0.2818, 0.1744, 0.0796], ["O", "2i", 0.296, 0.8215, 0.8295], ["O", "2i", 0.3338, 0.7765, 0.3737], ["F", "2i", 0.0675, 0.3459, 0.7678]]}}, "notes_on_the_results": {"notes": ["DFT reaches this structure both by itself and after a learned potential has taken the relaxation's first steps. No distortion of lower symmetry was looked for, except any that an order of spins or orbitals brings, so the crystal may be unstable against one.", "The crystal's relaxation moved far from the starting structure.", "The crystal's structure is within 0.1 Å of space group C2/c.", "Through its 4 O and 2 F, each Co shares corners with 2 Co (Co–F–Co 140°) and 4 S. Through its 4 O, S shares corners with 4 Co.", "The formation energy is relative to Co's fitted energy, orthorhombic S₈, O₂'s fitted energy and F₂'s fitted energy.", "Another structure of this formula, one from OQMD in space group P-1, lies 2 meV per atom above the crystal, which counts as a tie, and has nearly the same volume.", "Occupations of the d shells' natural orbitals, out of 1 for each spin, with U = 2.3 eV on Co: Co2, majority 1.00 × 3, 0.99 × 2 and minority 1.00, 0.31, 0.25, 0.13, 0.10; Co1, majority 1.00 × 3, 0.99 × 2 and minority 1.00, 0.34, 0.22, 0.14, 0.11.", "The electrons with a U may settle in several states, and this is the lowest that a search found in this cell."]}, "run_times": {"relaxation_and_ground_state": ["The learned potential PET-OMat, first guess at the structure, which DFT may not use (14 atoms): 24 s on 4 vCPUs (AMD EPYC).", "r²SCAN+U single point, 69 runs (spin-polarised): from 6 s (14 atoms, 80 k-points, light settings) to 49 s (28 atoms, 120 k-points) on 16 vCPUs, summing to 18 min.", "r²SCAN+U single point, 2 runs (14 atoms, 72 k-points, light settings): 14 to 15 s each on 4 vCPUs (AMD EPYC).", "r²SCAN+U search for the lowest filling of the orbitals, 5 runs (spin-polarised, light settings): from 24 s to 3.5 min (both of those: 28 atoms, 8 k-points) on 4 vCPUs (AMD EPYC), summing to 6.7 min.", "r²SCAN+U relaxation, 17 runs: from 9 s (14 atoms, 72 k-points, 3 steps) to 2.4 min (28 atoms, 48 k-points, spin-polarised, 16 steps) on 16 vCPUs (AMD EPYC), summing to 13 min.", "r²SCAN+U single point with band energies, 3 runs (28 atoms, 120 k-points, spin-polarised): from 24 s (bands at 24 k-points) to 48 s (bands at 140 k-points) on 16 vCPUs (AMD EPYC), summing to 1.7 min.", "Together these used 9.2 vCPU-hours."]}}